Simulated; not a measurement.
{"formula": "RbAuTe", "space_group": "P6_3/mmc", "property": "orbital make-up of the electronic states", "method": {"name": "r²SCAN+rVV10, with Löwdin's projections of the states", "program": "our DFT code", "known_error": "In our tests on 61 crystals, our DFT code and VASP agreed within 0.05 eV on a centre and 1 point on a share nine times in ten, but another choice of orbitals often changes a share by 10 to 60% of itself, and typically moves a centre by 0.1 eV, or by 0.3 for an early metal's d and 0.7 for a metal's p."}, "notes": ["Our DFT code projects the states on free atoms' orbitals, made orthogonal by Löwdin's method, and our own script averages over energy, so counts and shares are approximate.", "A shell's centre is the mean energy of the middle 80% of its filled states, over all its element's atoms, and its marks are the means around their 10% and 90% points. Its count includes its share of the bonds, so a formally empty shell has one too.", "Energies are from the Fermi level, and states are counted down to −12 eV, or −17 for Rb 4p, Te 5s and Te 5p. A shell may have gaps between its marks, so its centre is a mean and needn't be a level. Weight in a distant band can pull a mark far out, and the centre too.", "Densities of states are of both spins, and are converged to about 5%, except beside narrow peaks and in dips. Those at the Fermi level are averaged over about 0.1 eV, so beside a steep edge they take in its tail.", "The empty d shell of Rb isn't projected on, though those of Ca, Sr and Ba are. So the other atoms' figures take in part of that weight, and can read up to about a fifth higher than they would beside one of those three.", "The rest of the states lies in shells that aren't named, such as most elements' outer s, or in no orbital, as between the atoms. Most metals' empty p shells aren't projected on, so their neighbours' counts and shares take in part of that weight.", "These states are calculated without spin–orbit coupling, which would split Au 5d, Rb 4p and Te 5p.", "The remaining notes are on the crystal's structure and ground state.", "The measured crystal that matches it was made under high pressure, and may be only metastable at normal pressure."], "caution": "The crystal's structure or ground state is in some doubt; see the notes after the results.", "values": {"filled_shells": {"Rb 4p": {"electrons_per_atom": 6.0, "centre_eV": -11.89, "lower_mark_eV": -12.3, "upper_mark_eV": -11.5}, "Au 5d": {"electrons_per_atom": 9.8, "centre_eV": -4.36, "lower_mark_eV": -5.5, "upper_mark_eV": -2.9}, "Te 5s": {"electrons_per_atom": 1.8, "centre_eV": -11.78, "lower_mark_eV": -12.4, "upper_mark_eV": -7.8}, "Te 5p": {"electrons_per_atom": 4.8, "centre_eV": -3.11, "lower_mark_eV": -5.8, "upper_mark_eV": -1.3}}, "states_at_the_fermi_level_per_eV_per_atom": 0.02, "mean_states_per_eV_per_atom_in_ranges_from_the_fermi_level": {"−1.5 to 0 eV": 0.22, "−0.3 to 0 eV": 0.087, "0 to 0.3 eV": 0.008, "0 to 1.5 eV": 0.055}, "shares_at_the_fermi_level_percent": {"Te 5p": 66, "Au 5d": 26, "the rest": 8}, "states_at_the_fermi_level_per_eV_per_atom_of_its_element": {"Au 5d": 0.016, "Te 5s": 0.0, "Te 5p": 0.039}}, "structure": {"cell": {"a": 4.713, "c": 10.223}, "sites": [["Rb", "2a", 0, 0, 0], ["Au", "2c", "1/3", "2/3", 0.25], ["Te", "2d", "1/3", "2/3", 0.75]], "relaxed_in": "r²SCAN+rVV10", "starting_structure": "a measured one from the Crystallography Open Database"}, "ground_state": {"method": "r²SCAN+rVV10", "program": "our DFT code", "energy_above_hull_meV_per_atom": 0, "magnetic_order": "none"}, "notes_on_the_results": {"notes": ["Within 1.5 eV of the Fermi level the density of states, per eV and atom and averaged over about 0.1 eV, is highest (1.26) at the lower end of that range. Within 1.5 eV of the Fermi level it is lowest (0.007) at +0.10 eV.", "The remaining notes are on the crystal's structure and ground state.", "The ground state's bands, in r²SCAN+rVV10, touch or overlap only slightly, and that functional can close a real gap."]}, "run_times": {"this_property": ["Our DFT code, r²SCAN+rVV10 single point with density of states (6 atoms, 324 k-points, 1,792-point k-mesh for the density of states): 13 s on 16 vCPUs (AMD EPYC)."]}}